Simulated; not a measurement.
{"formula": "CuCoPu2O8", "space_group": "Cmmm", "property": "effective masses", "method": {"name": "r²SCAN+U without spin–orbit coupling or phonons, as the bare bands' conductivity masses, averaged over each edge's carriers at 300 K", "program": "The DFT code and BoltzTraP2 26.3.1"}, "notes": ["A carrier's mass is the harmonic mean over directions.", "The distance to the next band is the least at one k-point, among the states within 0.1 eV of the edge.", "The moments are held in their order, which a real crystal may have lost at 300 K. Another order, even of nearly the same energy, can halve or double a heavy mass.", "Values are capped at 50 mₑ. A heavier mass is only rough, and the interpolation's noise can make it far too light.", "These masses can depend strongly on the U, and with the same U two codes differed by a quarter in one of our tests. Real carriers in such a crystal may hop as small polarons, which are left out.", "In reality an actinide's 5f bands are much changed by spin–orbit coupling and by correlation, which are left out, so the figures for any edge that is made of them are only a rough guide.", "The remaining notes are on the crystal's structure and ground state.", "r²SCAN binds monovalent Cu in oxides too weakly against divalent Cu and the metal, by about 0.1 eV for each Cu atom in our test against measurement. So it makes Cu₂O unstable against CuO and Cu, though the real one is stable.", "A partly filled 5f shell has several states in r²SCAN, and a calculation can end in one that is up to 0.1 eV per atom above the lowest, with another gap and another ranking of the magnetic orders.", "r²SCAN puts the filled 5f levels of plutonium too high and the empty ones too low, so the real gap may be much wider than r²SCAN's, as it was by 1.5 to 2 eV in our tests of three dioxides.", "r²SCAN+U can choose the wrong magnetic order, or give one to a crystal that really has none."], "caution": "Some of these results are doubtful; see the notes after them.", "structure": {"cell": {"a": 6.393, "b": 6.467, "c": 6.986}, "sites": [["Cu", "2a", 0, 0, 0], ["Co", "2d", 0, 0, 0.5], ["Pu", "4l", 0, 0.5, 0.25], ["O", "4g", 0.2947, 0, 0], ["O", "4h", 0.3001, 0, 0.5], ["O", "8n", 0, 0.2071, 0.2526]], "relaxed_in": "r²SCAN+U (U = 2.3 eV on Co)", "starting_structure": "a calculated one from the Alexandria database"}, "values": {"electron_mass_mₑ": 4.3, "electron_masses_by_direction_mₑ": {"along c": 1.8, "along a": 7.4, "along b": "over 50"}, "electron_density_of_states_mass_mₑ": 9.0, "effective_density_of_conduction_states_at_300_K_per_cm3": 6.8e+20, "distance_to_the_next_conduction_band_of_its_spin_eV": 0.0, "hole_mass_mₑ": 3.7, "hole_masses_by_direction_mₑ": {"along c": 2.0, "along a": 3.2, "along b": "over 50"}, "hole_density_of_states_mass_mₑ": 7.5, "effective_density_of_valence_states_at_300_K_per_cm3": 5.1e+20, "distance_to_the_next_valence_band_of_its_spin_eV": 0.11}, "ground_state": {"method": "r²SCAN+U", "program": "dft", "energy_above_hull_meV_per_atom": 59, "magnetic_order": "antiferromagnetic"}, "notes_on_the_results": {"notes": ["Electrons: 1.82 mₑ along c, 7.36 along a and 71 along b, with a harmonic mean of 4.28. Their density-of-states mass, with all bands and valleys, is 9.02 mₑ. At the edge's own wavevector, the next band of its spin lies 0.08 eV higher. Among the states within 0.1 eV of the edge, that vertical distance falls to zero.", "Holes: 2.01 mₑ along c, 3.25 along a and 210 along b, with a harmonic mean of 3.70. Their density-of-states mass, with all bands and valleys, is 7.46 mₑ. At the edge's own wavevector, the next band of its spin lies 0.14 eV lower. Among the states within 0.1 eV of the edge, that vertical distance falls to about 0.11 eV.", "The gap of these bands, 0.63 eV, is well under HSE06's, 1.82, so their edges may be other states than the real ones, or have other shapes.", "The magnetic cell is twice as large as the crystal's primitive cell. That folds the bands, so the next band can be the same one, brought from another wavevector.", "The remaining notes are on the crystal's structure and ground state.", "One compound that might be among its lowest competing phases, Cu₅Co₁₉O₃₂ (structure by analogy, space group R3m, with 56 atoms in its primitive cell), went uncalculated, so the energy above the hull may be too low.", "The ground state's moments on plutonium are the spins alone, without the orbital moments that spin–orbit coupling brings. The real moments on plutonium, and their order, may be quite different, or they may vanish.", "In its magnetic order, a distortion strains the crystal by up to 0.9% and shifts atoms by up to 0.08 Å, which is averaged out in the structure that is given."], "on_the_method": {"known_error": "We have no test on magnets or on bands as narrow as its electrons' and holes', whose masses depend strongly on the functional and the U, and whose real carriers often hop as small polarons."}}, "run_times": {"this_property": ["r²SCAN+U single point with band energies, 6 runs (24 atoms, 320 k-points, spin-polarised): from 2.2 min (bands at 63 k-points) to 7.8 min (bands at 320 k-points) on 16 vCPUs (Intel Xeon), summing to 30 min.", "BoltzTraP2, band interpolation and Boltzmann transport (24 atoms, 12 bands, 563 irreducible k-points): 7 s on 4 vCPUs (Intel Xeon).", "Together these used 8.0 vCPU-hours."]}}